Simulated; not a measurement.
{"formula": "CoTa2S6", "space_group": "C2/m", "property": "relaxed structure and formation energy", "method": {"name": "r²SCAN+rVV10", "program": "dft", "known_error": "On layered crystals in our tests, it missed measured formation enthalpies by 0.08 eV per atom and volumes by 1.9% on average. Its competing phases and elements may have used any of our builds. Put on one zero, their energies agreed within 0.13 meV per atom in nine of ten, but about one magnetic run in fifty ended in another state."}, "notes": ["A learned potential took the relaxation's first steps, and DFT finished it. No distortion of lower symmetry was looked for, except any that an order of spins or orbitals brings, so the crystal may be unstable against one.", "The values with spin–orbit coupling rest on a further run, with no atom moved and the spins started along c. All the others leave it out.", "The hull is built from a list of measured and predicted phases of these elements, in the same method. Most of those were relaxed by a learned potential and then loosely by DFT, which in a few left the potential's cell as it was.", "In our tests the cohesive energies of 22 transition metals missed by 0.4 eV per atom on average, and a compound carries its elements' errors in proportion.", "A label such as S1 counts that element's sites, in the structure's order.", "Our list of phases has no other structure of this formula, so none was compared.", "Its gap is called direct or indirect in the zone of the magnetic cell, which is 4 times as large as the crystal's primitive cell and folds its bands.", "r²SCAN's large moments can open a gap in a chalcogenide or pnictide of Fe, Co or Ni that is really a metal, as FeSe is, though a real gap may also be over twice as wide.", "r²SCAN+rVV10 can choose the wrong magnetic order, or give one to a crystal that really has none."], "caution": "Some of these results are doubtful; see the notes after them.", "structure": {"cell": {"a": 11.974, "b": 3.266, "c": 9.921, "beta": 117.67}, "sites": [["Co", "2a", 0, 0, 0], ["Ta", "4i", 0.3153, 0, 0.7083], ["S", "4i", 0.0089, 0, 0.2273], ["S", "4i", 0.2072, 0, 0.1182], ["S", "4i", 0.3423, 0, 0.4627]], "relaxed_in": "r²SCAN+rVV10", "before_relaxation": {"source": "a calculated one from the Alexandria database", "space_group": "C2/m", "cell": {"a": 13.552, "b": 3.251, "c": 10.529, "beta": 123.08}, "sites": [["Co", "2a", 0, 0, 0], ["Ta", "4i", 0.3224, 0, 0.71], ["S", "4i", 0.0158, 0, 0.2205], ["S", "4i", 0.1943, 0, 0.124], ["S", "4i", 0.3313, 0, 0.4684]]}}, "values": {"formation_energy_eV_per_atom": -0.93, "energy_above_hull_meV_per_atom": 48, "cohesive_energy_eV_per_atom": 5.39, "band_gap_eV": 0.15, "gap_is_direct": false, "least_direct_gap_eV": 0.21, "density_g_per_cm3": 5.93, "volume_Å3_per_atom": 19.09, "magnetic_order": "antiferromagnetic", "kind_of_order_is_decided_in_this_method": false, "net_moment_μB_per_formula_unit": 0.0, "formation_energy_with_spin_orbit_eV_per_atom": -0.927, "band_gap_with_spin_orbit_eV": 0.16, "dimensions_of_bonding": 2, "is_polar": false, "nearest_neighbours_Å": {"Co–S": 2.2, "Ta–S": 2.48}, "neighbours": {"Co": "4 S (2 at 2.20 and 2 at 2.21 Å) and 4 Ta at 3.16 Å [CoS₄ square]", "Ta": "7 S (4 at 2.48, 2 at 2.50 and 1 at 2.60 Å) and 2 Co at 3.16 Å", "S1": "1 Co at 2.21 Å and 2 Ta at 2.50 Å", "S2": "1 Co at 2.20 Å and 2 Ta at 2.48 Å", "S3": "3 Ta (2 at 2.48 and 1 at 2.60 Å)"}, "shortest_distances_of_other_pairs_Å": {"Co–Co": 3.27, "Ta–Ta": 3.27}, "lowest_mixture_of_other_formulas": [{"formula": "CoTaS4", "space_group": "Pmn2_1", "share_of_atoms": 0.667, "formation_energy_eV_per_atom": -0.863, "structure_is_by_analogy": true}, {"formula": "TaS2", "space_group": "P6_3/mmc", "share_of_atoms": 0.333, "formation_energy_eV_per_atom": -1.209, "structure_is_from": "the Materials Project"}], "energy_above_that_mixture_meV_per_atom": 48}, "notes_on_the_results": {"notes": ["The lowest orders lie so close that the rougher and the final runs rank them differently, so the kind of order isn't decided.", "Through its 4 S, Co shares edges with 4 Ta. Through its 7 S, Ta shares faces with 2 Ta, and edges with 2 Co and 2 Ta.", "The strongest bonds, judged by their lengths, form layers, and the shortest contact between those is S–S at 3.38 Å.", "The formation energy is relative to ferromagnetic fcc Co (lower in r²SCAN+rVV10 than its usual form), bcc Ta and orthorhombic S₈.", "In its magnetic order, a distortion strains the crystal by up to 1.8% and shifts atoms by up to 0.10 Å, which is averaged out in the structure that is given.", "Spin–orbit coupling changes the gap by at most a third, and on average narrows the direct gaps by under a third of the least one, so the bands are taken not to be inverted by it. Its band edges weren't searched for again with spin–orbit coupling, so its gap with that may be too wide."]}, "run_times": {"relaxation_and_ground_state": ["The learned potential PET-OMat, first guess at the structure, which DFT may not use (9 atoms): 14 s on 4 vCPUs (Intel Xeon).", "r²SCAN+rVV10 single point (9 atoms, 48 k-points, spin-polarised): 14 s on 4 vCPUs (AMD EPYC).", "r²SCAN+rVV10 single point, 22 runs (light settings): from 6 s (9 atoms, 288 k-points) to 76 s (36 atoms, 84 k-points, spin-polarised) on 16 vCPUs (AMD EPYC), summing to 9.2 min.", "r²SCAN+rVV10 relaxation, 12 runs (spin-polarised): from 18 s (9 atoms, 225 k-points, 5 steps) to 4.1 min (36 atoms, 144 k-points, 5 steps) on 16 vCPUs (AMD EPYC), summing to 19 min.", "r²SCAN+rVV10 single point with band energies, 6 runs (36 atoms, spin-polarised): from 34 s (24 k-points, bands at 15 k-points) to 3.8 min (200 k-points, bands at 140 k-points) on 16 vCPUs (AMD EPYC), summing to 15 min.", "r²SCAN+rVV10+SOC single point with band energies (36 atoms, 24 k-points, bands at 15 k-points): 13 min on 16 vCPUs (AMD EPYC).", "Together these used 15 vCPU-hours."]}}